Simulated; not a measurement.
{"formula": "Y2Ni4GeP3", "space_group": "P4mm", "property": "optical response and colour of a metal", "method": {"name": "r²SCAN", "program": "dft", "known_error": "In our tests on 21 metals, its reflectance near 633 nm missed the measured one by 4 percentage points in the median, but by 19 to 28 in copper, TiN and AuAl₂, and in an earlier test by 38 in VN."}, "notes": ["The spectrum is that of independent particles, without local fields or spin–orbit coupling. The free electrons' damping isn't calculated, but taken as 0.1 eV. The transitions between bands are smeared by 0.1 eV, and their lifetimes, which would smooth peaks and dips, are left out.", "A reflectance is a flat surface's at normal incidence, and the colour is that of its mirror reflection in daylight. They and ε are means over polarisations. The film is free-standing and has that mean ε, and the sunlight is AM1.5G. The sphere is far smaller than the wavelength, and a value for a range is a mean over photon energy.", "The lowest plasmon is taken as the first energy at which ε₁ rises through zero with an ε₂ under 2, or under 5 if that zero is sharp. The strongest peak of energy loss can lie far higher. Over 8 eV ε₁ often grazes zero, so the plasmon can be many eV wide, and another zero could have counted. Its energy hasn't been tested against measurement."], "structure": {"cell": {"a": 3.893, "c": 9.498}, "sites": [["Y", "1a", 0, 0, 0], ["Y", "1b", 0.5, 0.5, 0.4895], ["Ni", "2c", 0.5, 0, 0.2416], ["Ni", "2c", 0.5, 0, 0.7587], ["Ge", "1a", 0, 0, 0.6212], ["P", "1a", 0, 0, 0.3662], ["P", "1b", 0.5, 0.5, 0.1205], ["P", "1b", 0.5, 0.5, 0.8736]], "relaxed_in": "r²SCAN", "starting_structure": "a calculated one, made by putting other elements into a structure from the Materials Project or the Crystallography Open Database and relaxing it with the learned potential PET-OMat"}, "values": {"unscreened_plasma_energy_of_free_electrons_eV": 4.28, "least_unscreened_plasma_energy_over_polarisations_eV": 4.1, "polarisation_of_plasmon_and_onset": "along c", "lowest_plasmon_eV": 17.83, "interband_onset_eV": null, "reflectance_percent": {"450 nm": 42, "550 nm": 44, "633 nm": 47, "650 nm": 49}, "permittivity_at_633_nm": {"ε1": 1.3, "ε2": 14}, "interband_ε2": {"0.5 eV": 29, "0.75 eV": 28, "1 eV": 21, "1.25 eV": 22, "1.5 eV": 18, "2 eV": 14, "3 eV": 11, "5 eV": 8.4}, "colour_CIELAB": {"L*": 73, "a*": 1, "b*": 3, "C*": 3}, "sunlight_absorbed_by_an_opaque_piece_percent": 48, "daylight_through_a_10_nm_film_percent": 32, "width_of_hyperbolic_range_eV": 0.0, "absorption_of_a_small_sphere_in_water_um2_per_um3": {"400 to 700 nm": 17, "700 to 1350 nm": 6.7}, "mean_interband_ε2_from_800_to_2500_nm": 23}, "ground_state": {"method": "r²SCAN", "program": "dft", "energy_above_hull_meV_per_atom": 20, "magnetic_order": "none"}, "notes_on_the_results": {"notes": ["The free electrons' plasma energy is 4.28 eV (4.1 across c and 4.6 along c). The plasmon is given for light polarised along c, where the crystal conducts best. That polarisation's ε₁ first rises through zero at 2.19 eV, but with an ε₂ of 12 that is too damped to count as a plasmon. The lowest zero that is sharp, or has little loss, is the plasmon at 17.83 eV.", "Up to 8 eV, the mean ε₂ of the transitions between bands has a local peak of 9.4 at 6.8 eV. For light polarised along c, the ε₂ of the transitions between bands is already over 1 at 0.3 eV, the lowest energy that is looked at, so no onset is given. A clear window, in which it stays under 1 just above the plasmon, is looked for only where the plasmon lies under 5 eV.", "At 633 nm, by axis, ε is 3.5 + 15i across c and −3.0 + 13i along c. Depending on the polarisation, it reflects 45% across c and 52% along c, a contrast of 7 points.", "The absorption of a small sphere of it in water has no strong, clear peak between 0.5 and 5 eV, but rises to 45 μm² per μm³ by 5 eV. The sphere's plasmon needs ε₁ near −3.5 and a small ε₂.", "From 1.31 eV to 2.18 eV, ε₁ is negative for one polarisation and positive for another, and that is the widest of several such stretches. But to count as hyperbolic it has to be larger in size than ε₂ in both, and no such range is 0.05 eV wide. Within that stretch it comes nearest at 1.60 eV, where ε is 4.7 + 16i across c and −6.5 + 21i along c."]}, "run_times": {"this_property": ["r²SCAN single point with independent-particle optics (10 atoms, 384 k-points, 192-point k-mesh for the optics, 138 bands, k·p interpolation between the k-points): 88 s on 4 vCPUs (AMD EPYC)."]}}